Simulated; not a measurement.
{"formula": "TaMoRhPt", "space_group": "Pmmm", "property": "optical response and colour of a metal", "method": {"name": "r²SCAN", "program": "dft", "known_error": "In our tests on 21 metals, its reflectance near 633 nm missed the measured one by 4 percentage points in the median, but by 19 to 28 in copper, TiN and AuAl₂, and in an earlier test by 38 in VN."}, "notes": ["The spectrum is that of independent particles, without local fields or spin–orbit coupling. The free electrons' damping isn't calculated, but taken as 0.1 eV. The transitions between bands are smeared by 0.1 eV, and their lifetimes, which would smooth peaks and dips, are left out.", "A reflectance is a flat surface's at normal incidence, and the colour is that of its mirror reflection in daylight. They and ε are means over polarisations. The film is free-standing and has that mean ε, and the sunlight is AM1.5G. The sphere is far smaller than the wavelength, and a value for a range is a mean over photon energy. The dip is the lowest clear local minimum from 390 to 750 nm, and its place is only rough.", "The lowest plasmon is taken as the first energy at which ε₁ rises through zero with an ε₂ under 2, or under 5 if that zero is sharp. The strongest peak of energy loss can lie far higher. Over 8 eV ε₁ often grazes zero, so the plasmon can be many eV wide, and another zero could have counted. Its energy hasn't been tested against measurement."], "structure": {"cell": {"a": 3.911, "b": 3.918, "c": 3.993}, "sites": [["Ta", "1a", 0, 0, 0], ["Mo", "1f", 0.5, 0.5, 0], ["Rh", "1d", 0.5, 0, 0.5], ["Pt", "1g", 0, 0.5, 0.5]], "relaxed_in": "r²SCAN", "starting_structure": "a calculated one from the Alexandria database"}, "values": {"unscreened_plasma_energy_of_free_electrons_eV": 6.22, "least_unscreened_plasma_energy_over_polarisations_eV": 5.98, "polarisation_of_plasmon_and_onset": "none, as they are those of the mean ε", "lowest_plasmon_eV": 13.71, "interband_onset_eV": null, "reflectance_percent": {"450 nm": 60, "550 nm": 62, "633 nm": 58, "650 nm": 58}, "permittivity_at_633_nm": {"ε1": 7.8, "ε2": 35}, "dip_in_reflectance": {"wavelength_nm": 660, "reflectance_percent": 57}, "interband_ε2": {"0.5 eV": 33, "0.75 eV": 28, "1 eV": 33, "1.25 eV": 35, "1.5 eV": 34, "2 eV": 36, "3 eV": 21, "5 eV": 14}, "colour_CIELAB": {"L*": 83, "a*": -3, "b*": 1, "C*": 3}, "sunlight_absorbed_by_an_opaque_piece_percent": 37, "daylight_through_a_10_nm_film_percent": 11, "width_of_hyperbolic_range_eV": 0.0, "absorption_of_a_small_sphere_in_water_um2_per_um3": {"400 to 700 nm": 9.2, "700 to 1350 nm": 4.2}, "mean_interband_ε2_from_800_to_2500_nm": 32}, "ground_state": {"method": "r²SCAN", "program": "dft", "energy_above_hull_meV_per_atom": 50, "magnetic_order": "none"}, "notes_on_the_results": {"notes": ["The free electrons' plasma energy is 6.22 eV (6.0 along a, 6.2 along b and 6.4 along c). The mean ε₁ first rises through zero at 1.04 eV, but with an ε₂ of 37 that is too damped to count as a plasmon. The lowest zero that is sharp, or has little loss, is the plasmon at 13.71 eV.", "Up to 8 eV, the mean ε₂ of the transitions between bands has a local peak of 38 at 2.1 eV. It is already over 1 at 0.3 eV, the lowest energy that is looked at, so no onset is given. A clear window, in which it stays under 1 just above the plasmon, is looked for only where the plasmon lies under 5 eV.", "At 633 nm, by axis, ε is 9.7 + 43i along a, 7.6 + 44i along b and 6.1 + 18i along c. Depending on the polarisation, it reflects 63% along a, 63% along b and 47% along c, a contrast of 16 points.", "The absorption of a small sphere of it in water has no strong, clear peak between 0.5 and 5 eV, but rises to 39 μm² per μm³ by 5 eV. The sphere's plasmon needs ε₁ near −3.5 and a small ε₂.", "From 2.13 eV to 3.94 eV, ε₁ is negative for one polarisation and positive for another, and that is the widest of several such stretches. But to count as hyperbolic it has to be larger in size than ε₂ in both, and no such range is 0.05 eV wide. Within that stretch it comes nearest at 3.12 eV, where ε is −4.4 + 22i along a, −8.8 + 24i along b and 5.5 + 17i along c."]}, "run_times": {"this_property": ["r²SCAN single point with independent-particle optics (4 atoms, 972 k-points, 486-point k-mesh for the optics, 72 bands, k·p interpolation between the k-points): 42 s on 4 vCPUs (AMD EPYC)."]}}